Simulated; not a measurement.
{"formula": "Au3Sn2", "space_group": "P-3m1", "property": "optical response and colour of a metal", "method": {"name": "r²SCAN", "program": "dft", "known_error": "In our tests on 21 metals, its reflectance near 633 nm missed the measured one by 4 percentage points in the median, but by 19 to 28 in copper, TiN and AuAl₂, and in an earlier test by 38 in VN."}, "notes": ["The spectrum is that of independent particles, without local fields or spin–orbit coupling. The free electrons' damping isn't calculated, but taken as 0.1 eV. The transitions between bands are smeared by 0.1 eV, and their lifetimes, which would smooth peaks and dips, are left out.", "A reflectance is a flat surface's at normal incidence, and the colour is that of its mirror reflection in daylight. They and ε are means over polarisations. The film is free-standing and has that mean ε, and the sunlight is AM1.5G. The sphere is far smaller than the wavelength, and a value for a range is a mean over photon energy.", "r²SCAN puts the filled d bands of Au too high, so any transitions from them begin too low, in a true metal by some tenths of an eV.", "The lowest plasmon is taken as the first energy at which ε₁ rises through zero with an ε₂ under 2, or under 5 if that zero is sharp. The strongest peak of energy loss can lie far higher. Over 8 eV ε₁ often grazes zero, so the plasmon can be many eV wide, and another zero could have counted. Its energy hasn't been tested against measurement."], "structure": {"cell": {"a": 4.641, "c": 6.014}, "sites": [["Au", "1a", 0, 0, 0], ["Au", "2d", "1/3", "2/3", 0.2119], ["Sn", "2d", "1/3", "2/3", 0.6999]], "relaxed_in": "r²SCAN", "starting_structure": "a calculated one from the Alexandria database"}, "values": {"unscreened_plasma_energy_of_free_electrons_eV": 6.86, "least_unscreened_plasma_energy_over_polarisations_eV": 6.7, "polarisation_of_plasmon_and_onset": "none, as they are those of the mean ε", "lowest_plasmon_eV": 10.78, "interband_onset_eV": null, "reflectance_percent": {"450 nm": 76, "550 nm": 76, "633 nm": 76, "650 nm": 76}, "permittivity_at_633_nm": {"ε1": -21, "ε2": 26}, "interband_ε2": {"0.5 eV": 52, "0.75 eV": 63, "1 eV": 41, "1.25 eV": 44, "1.5 eV": 38, "2 eV": 25, "3 eV": 8.0, "5 eV": 3.9}, "plasmonic_quality_−ε1/ε2_at_633_nm": 0.79, "colour_CIELAB": {"L*": 90, "a*": 1, "b*": 0, "C*": 1}, "sunlight_absorbed_by_an_opaque_piece_percent": 24, "daylight_through_a_10_nm_film_percent": 17, "width_of_hyperbolic_range_eV": 0.0, "absorption_of_a_small_sphere_in_water_um2_per_um3": {"400 to 700 nm": 11, "700 to 1350 nm": 2.8}, "mean_interband_ε2_from_800_to_2500_nm": 48}, "ground_state": {"method": "r²SCAN", "program": "dft", "energy_above_hull_meV_per_atom": 57, "magnetic_order": "none"}, "notes_on_the_results": {"notes": ["The free electrons' plasma energy is 6.86 eV (6.7 across c and 7.2 along c). With the transitions between bands, the lowest plasmon lies at 10.78 eV, where the mean ε₁ rises through zero and ε₂, with the free electrons' part, is 1.5.", "Up to 8 eV, the mean ε₂ of the transitions between bands has a local peak of 66 at 0.7 eV. It is already over 1 at 0.3 eV, the lowest energy that is looked at, so no onset is given. A clear window, in which it stays under 1 just above the plasmon, is looked for only where the plasmon lies under 5 eV.", "At 633 nm, by axis, ε is −18 + 32i across c and −26 + 14i along c. Depending on the polarisation, it reflects 72% across c and 84% along c, a contrast of 12 points.", "The absorption of a small sphere of it in water has no strong, clear peak between 0.5 and 5 eV, but rises to 128 μm² per μm³ by 5 eV. The sphere's plasmon needs ε₁ near −3.5 and a small ε₂."]}, "run_times": {"this_property": ["r²SCAN single point with independent-particle optics (5 atoms, 700 k-points, 78 bands, k·p interpolation between the k-points): 71 s on 4 vCPUs (Intel Xeon)."]}}